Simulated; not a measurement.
{"formula": "NaReBr6", "space_group": "C2/m", "property": "one free layer's structure and bands, and the energy to peel it off the crystal", "method": {"name": "r²SCAN+rVV10", "program": "dft", "known_error": "Layers with moments or a Hubbard U are all but untested against measurement, and in our tests of r²SCAN+rVV10 on others its exfoliation energies lay within the wide scatter of measurements for three crystals and 35% under the one measurement for a fourth, and of gapless layers only graphene has been compared, whose work function it put 0.3 eV too low."}, "notes": ["The layer's values leave out spin–orbit coupling.", "The free layer keeps the order of spins that it has within the crystal, and no other was tried.", "Without a Hubbard U, r²SCAN can turn an insulating oxide or halide with moments into a metal, so the real layer may have a gap.", "The shortest contact between the crystal's layers is Br–Br.", "The layer was relaxed with about 14 Å of vacuum between its images, keeping its symmetry, and wasn't tested for distortions or unstable vibrations. Its cell is converged to about 0.3% by its stress, with any steps made between relaxations in fixed cells.", "The space group and the ground state are the bulk crystal's, as are the sizes of the errors in the later notes, though their warnings about the method hold for the layer too.", "The remaining notes are on the crystal's structure and ground state.", "Without a U, r²SCAN+rVV10 can turn an insulating oxide or halide with moments into a metal.", "The magnetic orders were compared without spin–orbit coupling, which is strong on Re, and can change which is lowest.", "r²SCAN+rVV10 can give a metal moments that are too large, or that the real one lacks, and can choose the wrong order."], "structure": {"free_layer": {"layer_group_in_its_standard_setting": "p112/m", "cell": {"a": 6.666, "b": 6.704, "gamma": 107.62}, "columns": ["element", "x", "y", "height_Å", "moment_within_its_sphere_μB"], "atoms": [["Na", 0.0, 0.0, 0.0, 0.01], ["Re", 0.5, 0.5, 0.0, 1.38], ["Br", 0.2944, 0.2669, -1.789, 0.03], ["Br", 0.7056, 0.7331, -1.789, 0.03], ["Br", 0.245, 0.6975, 0.0, -0.03], ["Br", 0.755, 0.3025, 0.0, -0.03], ["Br", 0.2944, 0.2669, 1.789, 0.03], ["Br", 0.7056, 0.7331, 1.789, 0.03]], "relaxed_in": "r²SCAN+rVV10"}, "bulk_crystal": {"cell": {"a": 6.987, "b": 10.905, "c": 6.444, "beta": 108.23}, "sites": [["Na", "2a", 0, 0, 0], ["Re", "2d", 0, 0.5, 0.5], ["Br", "4i", 0.2737, 0, 0.7246], ["Br", "8j", 0.2057, 0.3356, 0.7351]], "relaxed_in": "r²SCAN+rVV10", "starting_structure": "a calculated one from the Open Quantum Materials Database"}}, "values": {"exfoliation_energy_meV_per_Å2": 15.3, "exfoliation_energy_meV_per_atom": 82, "layer_band_gap_eV": 0.0, "layer_states_at_fermi_level_per_eV_per_atom": 0.51, "layer_gap_of_one_spin_eV": 1.49, "layer_work_function_eV": 6.75, "layer_magnetic_order": "ferromagnetic", "layer_net_moment_μB_per_formula_unit": 2.0, "layer_thickness_between_outermost_nuclei_Å": 3.58, "layer_strain_when_freed_percent": {"least": -4.1, "greatest": 3.9}, "layer_spacing_in_the_crystal_Å": 5.45, "shortest_contact_between_layers_Å": 3.69}, "ground_state": {"method": "r²SCAN+rVV10", "program": "dft", "energy_above_hull_meV_per_atom": 45, "magnetic_order": "ferromagnetic"}, "notes_on_the_results": {"notes": ["The layer is a half-metal, whose Fermi level lies in the gap of one spin."]}, "run_times": {"this_property": ["r²SCAN+rVV10 single point, 8 runs (8 atoms, spin-polarised): from 12 s (81 k-points, cell with vacuum) to 74 s (864 k-points) on 16 vCPUs, summing to 5.6 min.", "r²SCAN+rVV10 relaxation in a fixed cell, 9 runs (8 atoms, 72 k-points, spin-polarised, cell with vacuum): from 27 s to 68 s (both of those: 4 steps) on 16 vCPUs (Intel Xeon), summing to 5.6 min.", "r²SCAN+rVV10 single point with band energies, 2 runs (8 atoms, 81 k-points, spin-polarised, cell with vacuum): 40 s (bands at 124 k-points) and 42 s (bands at 61 k-points) on 16 vCPUs (Intel Xeon).", "Together these used 3.4 vCPU-hours."]}}